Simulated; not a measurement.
{"material": "amorphous SiO₂/largely crystalline HfO₂ with an oxide layer of 75% B and 25% Sn", "family": "dipole layers between amorphous silica and largely crystalline hafnia", "design": {"dopant": "Sn", "codopant": "B", "share": 75}, "added_cations_1e14_per_cm2": {"B": 5.44, "Sn": 1.81}, "method": "Learned potentials made this structure. NEP89 quenched the two films, and PET-MAD relaxed them, and then, with every mass set to 25 u, melted the middle of the stack at 5000 K, held it at 3200 K for 4.5 ps, cooled it to 1400 K in 9 ps and then to 100 K, and relaxed it. r²SCAN at 500 eV (PAW, Γ point, dipole correction) then relaxed it for up to 12 steps, towards 0.12 eV/Å. Atoms tagged 0 stayed where the potentials put them, and those tagged 2 moved as one body. The undoped stacks' and crystalline oxides' values were calculated beforehand in the DFT code, with the same PAW files. A threshold shift is the vacuum step of a blank, which is the same stack with a layer of HfO₂, less this stack's.", "check_against_measurements": "This method missed its check: for six elements, differences between mean shifts were 0.32 V off, where 0.25 was allowed and predicting no change gives 0.44. That supports a large change's direction, and not its size. The other quantities are unchecked. No measured shift was compared for B. No measured shift was compared for Sn.", "limits": "There is no silicon channel, gate metal or fixed charge, and the layer was put at the interface by hand. The potentials have no explicit long-range electrostatics. PET-MAD's energies favour large dipoles more than r²SCAN's do, so it probably exaggerates differences between layers. The slab's free faces can set its gap. The melt's height is fixed by an assumed volume for each oxide, which the added thickness mostly repeats.", "note": "This is one small glass. Its step scatters from glass to glass by 0.6 to 1.2 V, depending on the layer, so only the mean of many is a prediction. A state's shares are as the DFT code divides it among the atoms, and another division would give other shares.", "zero_of_the_shifts": "The blank only adds HfO₂ to HfO₂, which should shift nothing, yet its vacuum step lies 0.26 ± 0.05 V from that of the stack with no layer, for an unknown cause. So the zero of these shifts is unsure by about that much, and those from the blank were mostly more negative than the measured ones. This layer's mean shift is negative from the blank and positive from the stack with no layer, so the calculation doesn't show which way it moves a threshold.", "threshold_shift_of_all_cells_V": {"mean": -0.013, "standard_error": 0.08, "cells": 111, "mean_from_the_stack_with_no_layer": 0.24}, "left_out_of_the_mean_because": "the gap was under 0.2 eV", "r2SCAN": {"vacuum_step_hafnia_less_silica_eV": -0.639, "slab_gap_eV": 0.021, "highest_filled_state_shares": {"Si": 0.01, "O": 0.87, "Hf": 0.03, "B": 0.0, "Sn": 0.1}, "lowest_empty_state_shares": {"Si": 0.01, "O": 0.64, "Hf": 0.01, "B": 0.0, "Sn": 0.33}, "threshold_shift_V": -1.055, "largest_force_left_eV_per_angstrom": 0.114, "dopants": {"B": {"effective_coordination_number": 3.13, "oxygen_bond_angstrom": 1.388, "share_of_its_oxygens_on_Si": 0.35, "share_of_its_oxygens_on_Hf": 0.59}, "Sn": {"effective_coordination_number": 3.48, "oxygen_bond_angstrom": 1.986, "share_of_its_oxygens_on_Si": 0.5, "share_of_its_oxygens_on_Hf": 0.5}}, "Si_O_Si_bridges": 41, "oxygens_on_one_Si": 14, "O_O_bonds": 0}, "structure_from_the_learned_potentials": {"cell_angstrom": [10.5, 10.5, 29.0], "elements": "Si O O O O O Si O O O O O Si Si O Si O O O Si O O O Si O Si Si Si O O Si Si O Si Si Si O O O Si Si O Si O O Si O O O O O Si O Si O O O O Si O Si O Si O O O O O O O O O O O O O O O Hf Hf O O O O O Hf Hf Hf Hf O O O O O O O Hf O Hf Hf O Hf O Hf Hf O O O O O Hf O O O O O O Hf O O O Hf O O Hf Hf O Hf O O Hf O Hf Hf O Hf O O O O O O Hf Hf B O O B O B O O O Sn B O O B B O Sn O O O O", "tags": "110111110011111110000100100001110110001000001000001010101010001011100111111222121221212111212211212222212221112112122112121111122212212211122211111111111111111111111", "positions_angstrom": [[9.973, 1.612, 11.966], [2.136, 6.164, 13.378], [5.498, 1.942, 7.973], [5.212, 7.986, 12.107], [10.297, 1.895, 10.375], [3.575, 7.805, 10.079], [2.481, 6.748, 9.6], [9.628, 1.807, 16.835], [8.62, 5.064, 6.873], [3.021, 6.167, 8.18], [3.578, 1.49, 12.701], [8.752, 4.708, 11.919], [4.83, 8.61, 10.689], [8.648, 3.779, 13.262], [4.382, 5.454, 12.281], [9.266, 7.764, 13.082], [6.662, 6.04, 11.344], [2.45, 4.68, 5.97], [6.457, 4.384, 8.202], [3.416, 8.642, 6.434], [3.221, 0.674, 7.613], [8.336, 5.808, 9.398], [1.993, 8.897, 7.23], [6.089, 3.212, 7.151], [10.222, 9.022, 13.019], [8.752, 9.887, 7.495], [2.376, 6.126, 6.665], [6.188, 8.374, 7.985], [5.011, 3.895, 6.147], [3.923, 1.867, 10.107], [2.784, 5.276, 12.222], [4.507, 1.107, 11.437], [9.232, 0.253, 6.196], [8.237, 5.937, 11.02], [2.041, 6.175, 14.998], [0.744, 7.982, 7.757], [3.233, 3.182, 7.966], [9.786, 8.64, 7.668], [1.07, 7.509, 9.274], [7.53, 5.58, 7.989], [8.826, 3.444, 6.774], [0.48, 1.343, 7.813], [0.002, 1.269, 6.254], [3.533, 9.895, 5.404], [2.221, 5.668, 10.751], [3.462, 3.5, 6.366], [7.404, 2.807, 6.303], [4.726, 8.61, 7.368], [8.807, 0.345, 8.815], [3.287, 2.171, 5.46], [10.439, 7.151, 17.314], [3.953, 1.818, 8.515], [4.301, 10.086, 10.971], [2.821, 0.724, 6.007], [2.382, 3.742, 12.477], [9.991, 2.781, 5.847], [9.95, 2.832, 13.016], [9.069, 2.975, 8.316], [5.612, 6.466, 12.482], [6.768, 6.92, 7.567], [9.789, 1.638, 8.874], [0.836, 6.633, 6.827], [2.958, 2.728, 13.588], [7.237, 9.408, 7.321], [6.074, 1.341, 11.698], [8.421, 1.037, 11.937], [0.731, 0.738, 12.48], [3.229, 7.18, 5.753], [1.272, 0.677, 5.493], [9.092, 7.213, 11.534], [1.002, 4.995, 15.524], [6.04, 8.574, 9.588], [8.604, 5.352, 19.982], [8.668, 9.767, 17.816], [9.182, 1.779, 19.863], [10.034, 5.308, 23.547], [1.976, 5.314, 23.586], [7.545, 3.566, 21.778], [1.556, 8.534, 17.135], [0.828, 0.059, 23.167], [6.666, 0.958, 18.888], [10.071, 3.558, 21.59], [1.978, 8.808, 23.586], [8.677, 4.394, 14.73], [4.778, 5.32, 23.528], [9.774, 10.3, 19.395], [3.409, 8.813, 22.052], [9.903, 3.712, 19.359], [0.697, 3.048, 16.586], [3.477, 9.252, 16.93], [4.78, 1.82, 23.53], [9.888, 4.373, 17.375], [10.07, 7.06, 21.59], [4.819, 7.065, 21.569], [1.07, 2.806, 18.719], [3.628, 1.79, 19.937], [8.662, 5.316, 22.074], [3.553, 6.028, 15.674], [8.661, 1.816, 22.074], [0.829, 7.061, 23.169], [7.547, 7.068, 21.779], [6.07, 0.068, 23.162], [4.778, 8.817, 23.526], [4.485, 7.143, 19.31], [0.83, 3.56, 23.169], [2.29, 0.06, 21.768], [4.818, 3.563, 21.573], [4.352, 0.823, 17.616], [1.577, 7.645, 15.382], [0.581, 5.362, 19.621], [6.071, 3.567, 23.161], [3.66, 8.874, 19.954], [3.499, 5.326, 19.916], [7.218, 5.318, 23.591], [4.114, 3.323, 14.515], [2.293, 3.563, 21.771], [10.034, 8.816, 23.546], [7.102, 8.436, 17.342], [1.022, 10.241, 16.201], [1.98, 1.809, 23.586], [2.952, 6.941, 17.824], [6.071, 7.068, 23.158], [2.769, 3.249, 17.09], [6.154, 6.44, 14.016], [10.021, 7.013, 19.301], [7.667, 1.101, 17.137], [2.535, 9.366, 13.208], [3.41, 1.813, 22.054], [7.221, 1.819, 23.596], [7.543, 0.069, 21.78], [3.022, 3.512, 19.114], [7.218, 8.819, 23.592], [3.409, 5.315, 22.054], [5.006, 0.078, 19.446], [2.29, 7.063, 21.767], [8.661, 8.819, 22.072], [8.846, 8.707, 20.061], [0.724, 8.939, 19.026], [6.487, 2.356, 16.19], [4.818, 0.066, 21.573], [10.038, 1.81, 23.542], [10.069, 0.056, 21.587], [9.477, 5.863, 15.913], [4.571, 2.529, 16.271], [6.058, 4.396, 18.594], [4.972, 3.717, 18.173], [7.384, 4.236, 18.268], [7.164, 7.252, 14.459], [7.657, 7.116, 15.744], [7.268, 1.734, 12.25], [7.744, 8.132, 13.587], [5.95, 8.741, 18.969], [6.128, 5.597, 19.374], [1.218, 9.349, 11.679], [7.592, 5.574, 18.963], [6.719, 10.02, 16.28], [7.308, 2.847, 13.032], [3.856, 10.484, 16.641], [3.913, 6.653, 16.834], [8.105, 6.692, 18.243], [1.829, 0.121, 14.473], [1.74, 2.176, 14.594], [9.811, 6.685, 14.138], [3.721, 0.662, 15.448], [5.184, 6.94, 17.264]]}, "structure_after_r2SCAN": {"cell_angstrom": [10.5, 10.5, 29.0], "elements": "Si O O O O O Si O O O O O Si Si O Si O O O Si O O O Si O Si Si Si O O Si Si O Si Si Si O O O Si Si O Si O O Si O O O O O Si O Si O O O O Si O Si O Si O O O O O O O O O O O O O O O Hf Hf O O O O O Hf Hf Hf Hf O O O O O O O Hf O Hf Hf O Hf O Hf Hf O O O O O Hf O O O O O O Hf O O O Hf O O Hf Hf O Hf O O Hf O Hf Hf O Hf O O O O O O Hf Hf B O O B O B O O O Sn B O O B B O Sn O O O O", "tags": "110111110011111110000100100001110110001000001000001010101010001011100111111222121221212111212211212222212221112112122112121111122212212211122211111111111111111111111", "positions_angstrom": [[9.988, 1.474, 11.891], [2.124, 5.972, 13.282], [5.498, 1.942, 7.973], [5.21, 7.841, 12.08], [10.318, 1.91, 10.354], [3.51, 7.72, 10.154], [2.447, 6.675, 9.597], [9.635, 1.604, 16.685], [8.62, 5.064, 6.873], [3.021, 6.167, 8.18], [3.6, 1.305, 12.66], [8.789, 4.512, 11.825], [4.814, 8.507, 10.687], [8.66, 3.605, 13.182], [4.356, 5.305, 12.083], [9.238, 7.548, 13.061], [6.699, 5.896, 11.3], [2.45, 4.68, 5.97], [6.457, 4.384, 8.202], [3.416, 8.642, 6.434], [3.221, 0.674, 7.613], [8.382, 5.761, 9.365], [1.993, 8.897, 7.23], [6.089, 3.212, 7.151], [10.125, 8.877, 12.983], [8.752, 9.887, 7.495], [2.376, 6.126, 6.665], [6.188, 8.374, 7.985], [5.011, 3.895, 6.147], [3.943, 1.81, 10.106], [2.76, 5.099, 12.11], [4.53, 0.983, 11.382], [9.232, 0.253, 6.196], [8.271, 5.777, 10.977], [2.041, 5.977, 14.906], [0.744, 7.982, 7.757], [3.233, 3.182, 7.966], [9.786, 8.64, 7.668], [1.067, 7.534, 9.303], [7.53, 5.58, 7.989], [8.826, 3.444, 6.774], [0.48, 1.343, 7.813], [0.002, 1.269, 6.254], [3.533, 9.895, 5.404], [2.133, 5.538, 10.674], [3.462, 3.5, 6.366], [7.404, 2.807, 6.303], [4.726, 8.61, 7.368], [8.807, 0.345, 8.815], [3.287, 2.171, 5.46], [10.515, 6.912, 17.196], [3.953, 1.818, 8.515], [4.249, 9.974, 10.928], [2.821, 0.724, 6.007], [2.396, 3.554, 12.364], [9.991, 2.781, 5.847], [9.965, 2.637, 12.999], [9.069, 2.975, 8.316], [5.586, 6.296, 12.384], [6.768, 6.92, 7.567], [9.789, 1.638, 8.874], [0.836, 6.633, 6.827], [2.978, 2.57, 13.496], [7.237, 9.408, 7.321], [6.104, 1.147, 11.613], [8.455, 0.87, 11.834], [0.758, 0.546, 12.295], [3.229, 7.18, 5.753], [1.272, 0.677, 5.493], [9.166, 7.018, 11.511], [1.017, 4.793, 15.441], [6.018, 8.496, 9.593], [8.61, 5.084, 19.811], [8.689, 9.53, 17.637], [9.15, 1.504, 19.671], [10.002, 5.04, 23.379], [1.945, 5.046, 23.418], [7.513, 3.298, 21.61], [1.61, 8.313, 17.058], [0.797, -0.21, 22.998], [6.643, 0.703, 18.759], [10.04, 3.289, 21.421], [1.946, 8.539, 23.418], [8.654, 4.253, 14.63], [4.747, 5.052, 23.36], [9.761, 10.029, 19.259], [3.378, 8.544, 21.883], [9.887, 3.398, 19.234], [0.767, 2.836, 16.454], [3.525, 9.051, 16.751], [4.748, 1.551, 23.361], [9.882, 4.09, 17.249], [10.039, 6.792, 21.422], [4.788, 6.796, 21.401], [1.073, 2.55, 18.578], [3.602, 1.516, 19.765], [8.63, 5.047, 21.906], [3.573, 5.824, 15.528], [8.63, 1.548, 21.905], [0.798, 6.792, 23.0], [7.515, 6.799, 21.61], [6.038, -0.2, 22.993], [4.747, 8.549, 23.357], [4.493, 6.894, 19.192], [0.799, 3.291, 23.0], [2.259, -0.208, 21.6], [4.787, 3.295, 21.405], [4.382, 0.637, 17.46], [1.621, 7.473, 15.272], [0.595, 5.086, 19.43], [6.04, 3.298, 22.993], [3.62, 8.616, 19.77], [3.499, 5.082, 19.747], [7.187, 5.049, 23.423], [4.116, 3.181, 14.424], [2.262, 3.295, 21.603], [10.002, 8.548, 23.377], [7.068, 8.159, 17.259], [1.077, 10.084, 16.138], [1.949, 1.541, 23.418], [2.988, 6.742, 17.663], [6.04, 6.799, 22.99], [2.783, 3.009, 16.952], [6.086, 6.211, 13.928], [10.034, 6.752, 19.178], [7.637, 0.807, 17.029], [2.55, 9.12, 13.143], [3.379, 1.544, 21.886], [7.19, 1.551, 23.428], [7.512, -0.199, 21.611], [3.022, 3.258, 18.984], [7.187, 8.551, 23.424], [3.378, 5.047, 21.885], [4.972, -0.176, 19.306], [2.259, 6.794, 21.598], [8.63, 8.55, 21.904], [8.818, 8.421, 19.874], [0.728, 8.7, 18.907], [6.532, 2.083, 16.014], [4.786, -0.202, 21.404], [10.007, 1.541, 23.374], [10.038, -0.212, 21.419], [9.421, 5.679, 15.894], [4.642, 2.355, 16.16], [6.078, 4.165, 18.426], [4.978, 3.5, 18.015], [7.396, 3.956, 18.099], [7.11, 7.006, 14.36], [7.626, 6.878, 15.624], [7.297, 1.566, 12.142], [7.697, 7.88, 13.482], [5.96, 8.475, 18.897], [6.172, 5.373, 19.174], [1.139, 9.143, 11.765], [7.629, 5.284, 18.772], [6.632, 9.73, 16.219], [7.324, 2.683, 12.917], [3.949, 10.274, 16.492], [3.955, 6.453, 16.677], [8.19, 6.361, 17.999], [2.014, -0.068, 14.478], [1.762, 1.965, 14.476], [9.842, 6.538, 14.132], [3.838, 0.442, 15.275], [5.226, 6.735, 17.101]]}, "run_times": ["melt and quench of 2 cells with the learned potential PET-MAD, 64 runs (165 atoms): 3,891 to 7,274 s each on 4 vCPUs (AMD EPYC).", "r²SCAN relaxation, 127 runs (165 atoms): 132 to 909 s each on 16 vCPUs (AMD EPYC, Intel Xeon).", "HSE06 single point, 4 runs (165 atoms): 714 to 772 s each on 16 vCPUs (Intel Xeon)."]}